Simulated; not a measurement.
{"formula": "Ni5GeSi", "space_group": "P4/mmm", "property": "band gap", "method": {"name": "HSE06, without phonons or spin–orbit coupling", "program": "dft", "known_error": "In our tests HSE06 closed several narrow gaps, of up to 0.3 eV, and an optical one of 0.75 eV. A zero can also be false where the real crystal has a lower symmetry."}, "values": {"band_gap_eV": 0.0}, "structure": {"cell": {"a": 3.618, "c": 6.135}, "sites": [["Ni", "1a", 0, 0, 0], ["Ni", "4i", 0, 0.5, 0.2789], ["Ge", "1c", 0.5, 0.5, 0], ["Si", "1b", 0, 0, 0.5]], "relaxed_in": "r²SCAN", "starting_structure": "a calculated one from the Alexandria database"}, "ground_state": {"method": "r²SCAN", "program": "dft", "energy_above_hull_meV_per_atom": 46, "band_gap_eV": 0.0, "magnetic_order": "none"}, "run_times": {"this_property": ["HSE06 single point with band energies (7 atoms, 216 k-points, bands at 5 k-points): 22 s on 16 vCPUs (Intel Xeon)."]}}